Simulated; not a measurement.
{"formula": "KAuS5", "space_group": "Ibam", "property": "band gap", "method": {"name": "HSE06, without phonons or spin–orbit coupling, but for the values that name the coupling", "program": "dft", "known_error": "In our tests on 150 semiconductors to which it gave 1 to 4 eV, HSE06 missed the measured gap by 0.3 eV on average, and was up to about 1 eV too narrow in ionic ones."}, "notes": ["The change that spin–orbit coupling makes to the gap is from HSE06 made self-consistent with it.", "In our tests on 16 gaps under 4 eV, HSE06 with the coupling was 0.2 eV narrower than measured on average, and it can be 1 eV narrower in an ionic crystal.", "Coordinates of k are in the reciprocal axes of the conventional cell."], "values": {"band_gap_eV": 2.62, "gap_type": "indirect", "valence_top_at": "Γ", "conduction_bottom_at": "zone-boundary point k = (0, 0, 1)", "least_direct_gap_eV": 2.72, "least_direct_gap_at": "zone-boundary point k = (0, 0, 1)", "band_gap_with_spin_orbit_eV": 2.56, "least_direct_gap_with_spin_orbit_eV": 2.66}, "structure": {"cell": {"a": 8.463, "b": 10.869, "c": 15.601}, "sites": [["K", "4a", 0, 0, 0.25], ["K", "4d", 0.5, 0, 0], ["Au", "8g", 0, 0.3633, 0.25], ["S", "8j", 0.0669, 0.161, 0], ["S", "16k", 0.2006, 0.3608, 0.1493], ["S", "16k", 0.2086, 0.1795, 0.1072]], "relaxed_in": "r²SCAN", "starting_structure": "a measured one from the Crystallography Open Database"}, "ground_state": {"method": "r²SCAN", "program": "dft", "energy_above_hull_meV_per_atom": 0, "band_gap_eV": 1.98, "band_gap_with_spin_orbit_eV": 1.92, "magnetic_order": "none"}, "run_times": {"this_property": ["HSE06 single point with band energies (28 atoms, 16 k-points, bands at 3 k-points): 37 s on 32 vCPUs (AMD EPYC).", "HSE06 single point (28 atoms, 2×2×2 k-mesh): 17 s on 32 vCPUs (AMD EPYC).", "HSE06+SOC single point (28 atoms, 2×2×2 k-mesh): 56 s on 32 vCPUs (AMD EPYC).", "Together these used 59 vCPU-minutes."]}}